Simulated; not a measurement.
{"formula": "Ag2CuAlS4", "space_group": "I-4", "property": "plasma frequency and Fermi velocity", "method": {"name": "r²SCAN", "program": "The DFT code and BoltzTraP2 26.3.1", "known_error": "In our tests on 28 metals, its plasma frequencies missed the measured ones by 13% in the median and were mostly too high, most of all in the magnets Fe and FeSn, at 1.7 and 2.6 times the measured."}, "notes": ["BoltzTraP2 interpolated the bands from 242 irreducible k-points. The sums over the Fermi surface are at 300 K, without spin–orbit coupling. The plasma frequency is Drude's, unscreened. All electrons are taken to have one mean free path λ, which isn't calculated. Correlations that make electrons heavier are left out.", "These are the figures of the magnetic order that is given, and can change much with that order."], "caution": "The crystal's structure or ground state is in some doubt; see the notes after the results.", "structure": {"cell": {"a": 5.572, "c": 10.589}, "sites": [["Ag", "2a", 0, 0, 0], ["Ag", "2c", 0, 0.5, 0.25], ["Cu", "2b", 0, 0, 0.5], ["Al", "2d", 0, 0.5, 0.75], ["S", "8g", 0.2136, 0.25, 0.6254]], "relaxed_in": "r²SCAN", "starting_structure": "a calculated one from the Alexandria database"}, "values": {"plasma_frequency_eV": 2.49, "rms_fermi_velocity_1e5_m_per_s": 2.29, "resistivity_times_mean_free_path_1e-16_ohm_m2": 21.1, "lowest_plasma_frequency_eV": 2.39, "highest_plasma_frequency_eV": 2.54, "resistivity_times_mean_free_path_along_best_axis_1e-16_ohm_m2": 19.6, "resistivity_times_mean_free_path_along_worst_axis_1e-16_ohm_m2": 25.0, "spin_polarisation_of_current_percent": -4}, "ground_state": {"method": "r²SCAN", "program": "dft", "energy_above_hull_meV_per_atom": 86, "magnetic_order": "ferromagnetic", "kind_of_order_is_decided_in_this_method": false}, "notes_on_the_results": {"notes": ["The plasma frequency is 2.54 eV in the ab plane and 2.39 along c, with a root mean square of 2.49.", "The resistivity times λ is 19.6 × 10⁻¹⁶ Ω m² in the ab plane and 25.0 along c, with a harmonic mean of 21.1.", "The mean plasma frequency is 1.72 eV for the majority spin and 1.80 eV for the minority spin, which add in squares. In these sums the two spins have 0.60 and 0.34 states per eV and atom, with root-mean-square velocities of 1.98 and 2.75 × 10⁵ m/s. With one relaxation time, the current's spin polarisation is 4%, in favour of the minority spin.", "The remaining notes are on the crystal's structure and ground state.", "The magnetic order is undecided, since the lowest states are too close to rank with confidence. DFT often gives a metal weak moments that the real one lacks, so this one's may not be real."]}, "run_times": {"this_property": ["r²SCAN single point with band energies, 3 runs (8 atoms, 600 k-points, spin-polarised): from 18 s (bands at 67 k-points) to 26 s (bands at 320 k-points) on 16 vCPUs (AMD EPYC), summing to 68 s.", "BoltzTraP2, band interpolation and Boltzmann transport, 2 runs (8 atoms): 4 s (7 bands, 67 irreducible k-points) and 4 s (8 bands, 242 irreducible k-points) on 4 vCPUs (AMD EPYC).", "Together these used 19 vCPU-minutes."]}}